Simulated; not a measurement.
{"formula": "Y5AgS4", "space_group": "C2/m", "property": "optical response and colour of a metal", "method": {"name": "r²SCAN", "program": "dft", "known_error": "In our tests on 21 metals, its reflectance near 633 nm missed the measured one by 4 percentage points in the median, but by 19 to 28 in copper, TiN and AuAl₂, and in an earlier test by 38 in VN."}, "notes": ["The spectrum is that of independent particles, without local fields or spin–orbit coupling. The free electrons' damping isn't calculated, but taken as 0.1 eV. The transitions between bands are smeared by 0.1 eV, and their lifetimes, which would smooth peaks and dips, are left out.", "A reflectance is a flat surface's at normal incidence, and the colour is that of its mirror reflection in daylight. They and ε are means over polarisations. The film is free-standing and has that mean ε, and the sunlight is AM1.5G. The sphere is far smaller than the wavelength, and a value for a range is a mean over photon energy.", "The lowest plasmon is taken as the first energy at which ε₁ rises through zero with an ε₂ under 2, or under 5 if that zero is sharp. The strongest peak of energy loss can lie far higher. Over 8 eV ε₁ often grazes zero, so the plasmon can be many eV wide, and another zero could have counted. Its energy hasn't been tested against measurement."], "values": {"unscreened_plasma_energy_of_free_electrons_eV": 2.92, "least_unscreened_plasma_energy_over_polarisations_eV": 2.57, "polarisation_of_plasmon_and_onset": "in the direction in which the crystal conducts best", "lowest_plasmon_eV": 15.21, "interband_onset_eV": null, "reflectance_percent": {"450 nm": 41, "550 nm": 55, "633 nm": 60, "650 nm": 61}, "permittivity_at_633_nm": {"ε1": -6.9, "ε2": 10}, "interband_ε2": {"0.5 eV": 45, "0.75 eV": 32, "1 eV": 35, "1.25 eV": 24, "1.5 eV": 18, "2 eV": 9.6, "3 eV": 3.5, "5 eV": 4.4}, "plasmonic_quality_−ε1/ε2_at_633_nm": 0.66, "colour_CIELAB": {"L*": 79, "a*": 0, "b*": 14, "C*": 14}, "sunlight_absorbed_by_an_opaque_piece_percent": 43, "daylight_through_a_10_nm_film_percent": 47, "width_of_hyperbolic_range_eV": 0.0, "absorption_of_a_small_sphere_in_water_um2_per_um3": {"400 to 700 nm": 40, "700 to 1350 nm": 6.8}, "mean_interband_ε2_from_800_to_2500_nm": 30}, "structure": {"cell": {"a": 13.263, "b": 3.918, "c": 9.837, "beta": 120.11}, "sites": [["Ag", "2a", 0, 0, 0], ["Y", "2c", 0, 0, 0.5], ["Y", "4i", 0.2016, 0, 0.3055], ["Y", "4i", 0.3932, 0, 0.1066], ["S", "4i", 0.2009, 0, 0.794], ["S", "4i", 0.3999, 0, 0.5957]], "relaxed_in": "r²SCAN", "starting_structure": "a calculated one from the Alexandria database"}, "ground_state": {"method": "r²SCAN", "program": "dft", "energy_above_hull_meV_per_atom": 35, "magnetic_order": "none"}, "notes_on_the_results": {"notes": ["The free electrons' plasma energy is 2.92 eV (3.1 along b, 3.1 at 12° from a and 2.6 at 18° from c). The plasmon is given for light polarised in the direction in which the crystal conducts best. That polarisation's ε₁ first rises through zero at 3.12 eV, but with an ε₂ of 3.3 that is too damped to count as a plasmon. With such a loss a zero counts only if its width is under a fifth of its energy, and this one's width is 1.25 eV. The lowest zero that is sharp, or has little loss, is the plasmon at 15.21 eV.", "Up to 8 eV, the mean ε₂ of the transitions between bands has a local peak of 6.9 at 6.4 eV. For light polarised in the direction in which the crystal conducts best, the ε₂ of the transitions between bands is already over 1 at 0.3 eV, the lowest energy that is looked at, so no onset is given. A clear window, in which it stays under 1 just above the plasmon, is looked for only where the plasmon lies under 5 eV.", "At 633 nm, depending on the polarisation, the reflectance runs from 57 to 63%, a contrast of 6 points.", "Between 0.5 and 5 eV, a small sphere of it in water absorbs with its most prominent peak at 2.90 eV, where its cross-section for each volume is 59 μm² per μm³ and ε is −2.0 + 4.4i for the polarisation that absorbs most. The sphere's plasmon needs ε₁ near −3.5 and a small ε₂.", "From 0.47 eV to 0.97 eV, ε₁ is negative for one polarisation and positive for another, and that is the widest of several such stretches. But to count as hyperbolic it has to be larger in size than ε₂ in both, and no such range is 0.05 eV wide. Within that stretch it comes nearest at 0.78 eV, where ε is −13 + 29i at 19° from a and 17 + 39i at 49° from c."]}, "run_times": {"this_property": ["r²SCAN single point with independent-particle optics (10 atoms, 288 k-points, 138 bands, k·p interpolation between the k-points): 42 s on 16 vCPUs (AMD EPYC)."]}}